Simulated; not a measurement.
{"formula": "Ba3SrO4", "space_group": "Cmmm", "property": "point defect", "of": {"defect": "F on O's site", "site": ["O", "4i", 0, 0.2559, 0]}, "method": {"name": "r²SCAN supercell at one k-point, searched from several starting structures in PBEsol, relaxed in VASP, given its energies by single points in our DFT code, corrected for its size, and set against HSE06's band edges", "program": "VASP 6.6.1 for the supercells' structures, with our DFT code for their energies, our DFT code for the band edges and the permittivity, and pydefect 0.10.1 for the correction", "known_error": "Twenty donors' levels were 0.15 eV from measured ones on average, but the seven deeper than 0.1 eV were 0.4 off and the worst 1.4; formation energies were 0.5 eV off for Schottky and Frenkel pairs, nearly all in halides, and a like calculation of neutral oxygen vacancies was 0.8 eV off. All those tests but the oxygen vacancies' had VASP's energies for the supercells, and not our DFT code's. The cells weren't relaxed again in our DFT code, which would usually change the energies only slightly."}, "notes": ["Charges from +1 to −1 were calculated, in a supercell of 48 atoms whose images lie 10.2 Å apart. There, at one mean-value k-point, away from Γ, VASP relaxed eleven defect structures with PBEsol, and then, with r²SCAN, the best at each charge that the defect held. A relaxation stops, often at its first step in the second functional, once it is predicted to gain under 4 meV more in the first or 8 meV in the second, and that gain is counted. One that runs out of steps may have up to 50 meV left. The size correction (after Kumagai and Oba) uses a static permittivity of 49 to 64 by axis. Of two sites it is on the one that is lowest at a charge of +1, by 0.10 eV in PBEsol. Its other charges were started only there, and on another site its levels may differ.", "The remaining notes are on the crystal's structure and ground state.", "The gap in r²SCAN is typically 20 to 30% too narrow, by our tests."], "caution": "Some of these results are doubtful; see the notes after them.", "values": {"host_band_gap_eV": 3.4, "stable_charges": [1, 0], "further_charges_may_be_stable": true, "transition_levels": [{"charges": "+1/0", "above_valence_band_eV": 3.4, "below_conduction_band_eV": 0.0, "kind": "shallow donor"}], "formation_energy_with_fermi_level_at_valence_band_top_eV": {"+1": -3.06, "0": 0.33}, "formation_energy_with_fermi_level_in_mid_gap_eV": -1.36, "growth_for_these_energies": {"favours_the_defect": "most", "chemical_potentials_from_elements_at_0_K_eV": {"F": -6.25, "O": -5.46}, "in_equilibrium_with": ["the phases into which the crystal would decompose, in its place", "solid BaO from the Materials Project", "solid BaF₂ from the Materials Project", "solid Ba₂O from our own calculations"]}}, "structure": {"cell": {"a": 7.719, "b": 10.903, "c": 3.853}, "sites": [["Ba", "2a", 0, 0, 0], ["Ba", "4f", 0.25, 0.25, 0.5], ["Sr", "2b", 0.5, 0, 0], ["O", "4h", 0.2595, 0, 0.5], ["O", "4i", 0, 0.2559, 0]], "relaxed_in": "r²SCAN", "starting_structure": "a calculated one from the Alexandria database"}, "ground_state": {"method": "r²SCAN", "program": "our DFT code", "energy_above_hull_meV_per_atom": 24, "magnetic_order": "none"}, "notes_on_the_results": {"notes": ["Aligned by the mean electrostatic potential, HSE06's valence-band top lies 0.73 eV below r²SCAN's, and its conduction-band bottom 0.31 eV above r²SCAN's, whose gap is 2.36 eV with the supercell's settings. Unless it is said below, a deep level stays put while those edges move, so its depth changes by that edge's shift.", "The formation energies and levels are from single points in our DFT code with r²SCAN, at the same k-point, on the structures that VASP relaxed: the perfect cell's and the defect's at a charge of +1. The elements' energies are our DFT code's too, as the chemical potentials are. The structures, the spins, the orbitals that decide which states count and the band masses are VASP's. So are r²SCAN's own gap and band edges above.", "The level (+1/0) is shallow: no deeper state of its electron was found by a search that began in PBEsol, and a hydrogen-like model with a calculated band mass of 0.5 free-electron masses binds it by under 0.01 eV.", "At a charge of +1, it has 1 Sr at 2.72 Å and 5 Ba at 2.80 to 2.96 Å, where O had 1 Sr at 2.66 Å and 5 Ba at 2.73 to 2.79 Å.", "These energies put the crystal 24 meV per atom above its competing phases of other formulas, which is within the functional's error, so it is taken as level with them, which narrows the chemical potentials' range or fixes them.", "At a charge of −1 the extra electrons spread widely from each of the search's usual starting structures that settled in PBEsol, whose conduction band lies too low. So four distorted starting structures were relaxed again at a k-point where that band lies 0.61 eV higher. None gave a settled structure with those electrons localised in the gap. A DX centre isn't ruled out.", "F₂ and O₂ are taken as no richer than at 1000 K and 1 bar, and all else is at 0 K. With the Fermi level less than 3.06 eV above the valence-band top its energy is below zero, so it would form until it had pushed the Fermi level back.", "Only the nearest neighbours are listed, so longer bonds may be left out. HSE06 often makes so wide a gap too narrow, by a few tenths of an eV or, in the widest, by over 2 eV, so levels may lie further from one edge or both than is given, and one just inside the true gap may be missed. The edges' error also passes into the formation energies of charged states, and of those with a shallow or localised carrier."]}, "run_times": {"this_property": ["Our DFT code, r²SCAN single point (8 atoms, 54 k-points): 5 s on 4 vCPUs (AMD EPYC).", "Our DFT code, HSE06 single point with band energies (8 atoms, 54 k-points, bands at 1 k-point): 27 s on 16 vCPUs (AMD EPYC).", "Our DFT code, r²SCAN single point with band energies (8 atoms, 128 k-points, bands at 4 k-points): 7 s on 4 vCPUs (AMD EPYC).", "Our DFT code, r²SCAN DFPT Γ-point phonons, permittivity and Born charges with their ground state (8 atoms, 96 k-points, further k-points of its own for the field's response): 20 s on 16 vCPUs (AMD EPYC).", "pydefect, finite-size charge corrections, 10 runs: 2 s each on 4 vCPUs (AMD EPYC), summing to 20 s.", "Our DFT code, r²SCAN single point, 2 runs (48 atoms, 1 k-point): 36 s and 46 s (charged cell) on 4 vCPUs (Intel Xeon).", "Its runs, timed or not, include those on the perfect crystal, and any on an element, but not those behind its hull of competing phases."]}}